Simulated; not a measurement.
{"formula": "LiAgSnBr4", "space_group": "Imma", "property": "effective masses", "method": {"name": "r²SCAN+rVV10 without spin–orbit coupling or phonons, as the bare bands' conductivity masses, averaged over each edge's carriers at 300 K", "program": "The DFT code and BoltzTraP2 26.3.1", "known_error": "In our tests against HSE06 with spin–orbit coupling, r²SCAN's mean masses were 8% off for the electrons of 12 semiconductors and 13% off for the holes of nine, which were mostly too light."}, "notes": ["A carrier's mass is the harmonic mean over directions.", "The distance to the next band is the least at one k-point, among the states within 0.1 eV of the edge.", "Spin–orbit coupling on its heavy atoms can change the masses markedly.", "Coordinates of k are in the reciprocal axes of the conventional cell.", "The remaining notes are on the crystal's structure and ground state.", "r²SCAN+rVV10 puts Cu's and Ag's filled d levels too high, so such a compound's gap is typically 1 to 2 eV too narrow, and can close."], "caution": "Some of these results are doubtful; see the notes after them.", "structure": {"cell": {"a": 8.159, "b": 8.388, "c": 11.728}, "sites": [["Li", "4e", 0, 0.25, 0.6421], ["Ag", "4c", 0.25, 0.25, 0.25], ["Sn", "4a", 0, 0, 0], ["Br", "8h", 0, 0.0121, 0.2521], ["Br", "8i", 0.2405, 0.25, 0.501]], "relaxed_in": "r²SCAN+rVV10", "starting_structure": "a calculated one from the Alexandria database"}, "values": {"electron_mass_mₑ": 0.55, "electron_masses_by_direction_mₑ": {"along b": 0.33, "along a": 0.79, "along c": 0.86}, "electron_density_of_states_mass_mₑ": 1.0, "effective_density_of_conduction_states_at_300_K_per_cm3": 2.6e+19, "conduction_bottom_at": "zone-boundary point k = (0.5, 0, 0.5)", "distance_to_the_next_conduction_band_eV": 0.07, "hole_mass_mₑ": 1.9, "hole_masses_by_direction_mₑ": {"along c": 1.4, "along a": 2.0, "along b": 3.0}, "hole_density_of_states_mass_mₑ": 4.0, "effective_density_of_valence_states_at_300_K_per_cm3": 2e+20, "valence_top_at": "near k = (0.13, 0, 1)", "distance_to_the_next_valence_band_eV": 0.0}, "ground_state": {"method": "r²SCAN+rVV10", "program": "dft", "energy_above_hull_meV_per_atom": 45, "magnetic_order": "none"}, "notes_on_the_results": {"notes": ["HSE06 puts the valence top at zone-boundary point k = (0, 0, 1), so the holes' masses may differ from these.", "A check of the slopes at some points suggests that the interpolation makes the holes about 9% too heavy."]}, "run_times": {"this_property": ["r²SCAN+rVV10 single point with band energies, 6 runs (14 atoms, 3×3×3 k-mesh): from 7 s (bands at 27 k-points) to 35 s (bands at 320 k-points) on 16 vCPUs, summing to 1.9 min.", "r²SCAN+rVV10 single point with band energies (14 atoms, 3×3×3 k-mesh, bands at 1 k-point): 11 s on 4 vCPUs (Intel Xeon).", "BoltzTraP2, band interpolation and Boltzmann transport (14 atoms, 7 bands, 628 irreducible k-points): 12 s on 4 vCPUs (Intel Xeon).", "Together these used 32 vCPU-minutes."]}}